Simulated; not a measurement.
{"formula": "FeBO3", "space_group": "R-3c", "property": "a calculation that gave no result", "of": "the optical frequencies, with the atoms that move in each", "method": {"name": "lattice dynamics at Γ, starting from the crystal as relaxed in revTPSS", "program": "VASP 6.6.1", "in_general": "The harmonic frequencies at the zone centre of the primitive cell are calculated in the ground state's own method and magnetic order, for a metal or an insulator. They leave out the longitudinal shift, anharmonicity and the rest of the zone, so they can't show that a crystal is stable. Against 15 or more crystals' measurements, r²SCAN's and HSE06's highest frequency was typically 2 or 3% off, more if soft. Our DFT code gives the force constants, or VASP the forces on displaced atoms, from which our own scripts take them. The scripts impose the crystal's symmetry and the acoustic sum rule, and find the modes."}, "notes": ["Its times may leave out other runs that it had begun."], "structure": {"cell": {"a": 4.639, "c": 14.455}, "sites": [["Fe", "6b", 0, 0, 0], ["B", "6a", 0, 0, 0.25], ["O", "18e", 0.2981, 0, 0.25]], "relaxed_in": "revTPSS", "starting_structure": "a measured one from the Crystallography Open Database"}, "notes_on_the_results": {"notes": ["The electrons settled in another magnetic state."]}, "run_times": {"this_calculation": ["VASP, revTPSS forces in one displaced cell for Γ phonons, 2 runs (10 atoms, 245 k-points, spin-polarised): 7.5 to 12 min each on 16 vCPUs."]}}